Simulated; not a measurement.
{"formula": "Rb3Ca2PaS6", "space_group": "C2/m", "property": "Bader charges", "method": {"name": "r²SCAN+rVV10, with Bader's analysis of the density", "program": "our DFT code", "known_error": "In our tests on over 100 crystals, our DFT code's and VASP's mean charges of an element differed by 0.01 e in the median, and by about 0.3 e at most, in perchlorates, where our DFT code's match a calculation with all the electrons."}, "notes": ["A Bader charge is not an oxidation state: in a salt it's usually smaller, and in an alloy it also counts how the atoms share the space.", "Our own script averages the atoms' charges, and gives any maximum of the density on a bond between two like atoms of a non-metal or metalloid to those atoms.", "The values leave out spin–orbit coupling.", "The remaining notes are on the crystal's structure and ground state.", "Few compounds of Pa have been made, so a missing competing phase is likelier than usual.", "The gap in r²SCAN+rVV10 is typically 20 to 30% too narrow, by our tests.", "With spin–orbit coupling a gap in r²SCAN+rVV10 is usually too narrow, so it needn't be nearer the real one than the gap without."], "values": {"mean_charges_e": {"Rb": 0.8, "Ca": 1.52, "Pa": 2.38, "S": -1.3}, "mean_basin_volumes_Å3": {"Rb": 27.5, "Ca": 13.6, "Pa": 18.8, "S": 33.8}}, "structure": {"cell": {"a": 7.111, "b": 12.304, "c": 7.938, "beta": 107.28}, "sites": [["Rb", "2a", 0, 0, 0], ["Rb", "4g", 0, 0.3265, 0], ["Ca", "4h", 0, 0.166, 0.5], ["Pa", "2d", 0, 0.5, 0.5], ["S", "4i", 0.2533, 0, 0.6967], ["S", "8j", 0.2213, 0.3433, 0.694]], "relaxed_in": "r²SCAN+rVV10", "starting_structure": "a calculated one from the Alexandria database"}, "ground_state": {"method": "r²SCAN+rVV10", "program": "our DFT code", "energy_above_hull_meV_per_atom": 0, "magnetic_order": "none"}, "run_times": {"this_property": ["Our DFT code, r²SCAN+rVV10 single point with Bader charges (12 atoms, 135 k-points): 9 s on 16 vCPUs (AMD EPYC)."]}}